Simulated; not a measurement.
{"formula": "Na3Bi3US8", "space_group": "R-3m", "property": "effective masses", "method": {"name": "r²SCAN+rVV10 without spin–orbit coupling or phonons, as the bare bands' conductivity masses, averaged over each edge's carriers at 300 K", "program": "The DFT code and BoltzTraP2 26.3.1"}, "notes": ["A carrier's mass is the harmonic mean over directions.", "The distance to the next band is the least at one k-point, among the states within 0.1 eV of the edge.", "The masses are averaged over magnetic domains.", "The moments are held in their order, which a real crystal may have lost at 300 K. Another order, even of nearly the same energy, can halve or double a heavy mass.", "In reality an actinide's 5f bands are much changed by spin–orbit coupling and by correlation, which are left out, so the figures for any edge that is made of them are only a rough guide.", "The remaining notes are on the crystal's structure and ground state.", "A partly filled 5f shell has several states in r²SCAN, and a calculation can end in one that is up to 0.1 eV per atom above the lowest, with another gap and another ranking of the magnetic orders.", "The ground state's moments on uranium are the spins alone, without the orbital moments that spin–orbit coupling brings. The real moments on uranium, and their order, may be quite different, or they may vanish.", "r²SCAN puts the filled 5f levels of uranium too high and the empty ones too low, so the real gap may be much wider than r²SCAN's.", "The ground state's band edges weren't searched for again with spin–orbit coupling, so its gap with that may be too wide. The ground state's two gaps alone don't show whether spin–orbit coupling has inverted the bands.", "With spin–orbit coupling a gap in r²SCAN+rVV10 is usually too narrow, unless the bands are inverted, so it needn't be nearer the real one than the gap without.", "r²SCAN+rVV10 can choose the wrong magnetic order, or give one to a crystal that really has none."], "caution": "Some of these results are doubtful; see the notes after them.", "structure": {"cell": {"a": 8.075, "c": 19.939}, "sites": [["Na", "9d", 0.5, 0, 0.5], ["Bi", "9e", 0.5, 0, 0], ["U", "3a", 0, 0, 0], ["S", "6c", 0, 0, 0.2528], ["S", "18h", 0.1608, 0.8392, 0.0766]], "relaxed_in": "r²SCAN+rVV10", "starting_structure": "a calculated one from the Alexandria database"}, "values": {"electron_mass_mₑ": 4.9, "electron_masses_by_direction_mₑ": {"in the ab plane": 3.4, "along c": 44}, "electron_density_of_states_mass_mₑ": 4.1, "effective_density_of_conduction_states_at_300_K_per_cm3": 2.1e+20, "distance_to_the_next_conduction_band_of_its_spin_eV": 0.0, "hole_mass_mₑ": 13, "hole_masses_by_direction_mₑ": {"in the ab plane": 11, "along c": 25}, "hole_density_of_states_mass_mₑ": 7.3, "effective_density_of_valence_states_at_300_K_per_cm3": 4.9e+20, "distance_to_the_next_valence_band_of_its_spin_eV": 0.01}, "ground_state": {"method": "r²SCAN+rVV10", "program": "dft", "energy_above_hull_meV_per_atom": 22, "magnetic_order": "antiferromagnetic"}, "notes_on_the_results": {"notes": ["Spin–orbit coupling, which is left out, takes much of r²SCAN+rVV10's gap, so the real masses may be far from these, and even several times lighter.", "The gap of these bands, 1.00 eV, is well under HSE06's, 2.17, so their edges may be other states than the real ones, or have other shapes.", "The magnetic cell is twice as large as the crystal's primitive cell. That folds the bands, so the next band can be the same one, brought from another wavevector.", "The remaining notes are on the crystal's structure and ground state.", "In its magnetic order, a distortion strains the crystal by up to 0.3%, which is averaged out in the structure that is given."], "on_the_method": {"known_error": "We have no test on magnets or on bands as narrow as its electrons' and holes', whose masses depend strongly on the functional, and whose real carriers often hop as small polarons."}}, "run_times": {"this_property": ["r²SCAN+rVV10 single point with band energies, 5 runs (30 atoms, 60 k-points, spin-polarised): from 78 s (bands at 25 k-points) to 5.2 min (bands at 320 k-points) on 16 vCPUs (Intel Xeon), summing to 16 min.", "BoltzTraP2, band interpolation and Boltzmann transport (30 atoms, 18 bands, 416 irreducible k-points): 3 s on 4 vCPUs (AMD EPYC).", "Together these used 4.3 vCPU-hours."]}}